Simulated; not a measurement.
{"formula": "Cs3Ca2US6", "space_group": "C2/m", "property": "band gap", "method": {"name": "HSE06, without phonons or spin–orbit coupling", "program": "dft", "known_error": "We have no test on such magnets, and in our tests on four magnetic dioxides of actinides HSE06 missed the measured gap by 0.3 eV on average."}, "notes": ["The least direct gap is taken within one spin.", "Spin–orbit coupling, which is left out, splits a partly filled f shell, and may change this gap markedly.", "Coordinates of k are in the reciprocal axes of the conventional cell.", "The remaining notes are on the crystal's structure and ground state.", "A partly filled 5f shell has several states in r²SCAN, and a calculation can end in one that is up to 0.1 eV per atom above the lowest, with another gap and another ranking of the magnetic orders.", "The ground state's moments on uranium are the spins alone, without the orbital moments that spin–orbit coupling brings. The real moments on uranium, and their order, may be quite different, or they may vanish.", "r²SCAN puts the filled 5f levels of uranium too high and the empty ones too low, so the real gap may be much wider than r²SCAN's.", "r²SCAN+rVV10 can choose the wrong magnetic order, or give one to a crystal that really has none."], "caution": "The crystal's structure or ground state is in some doubt; see the notes after the results.", "values": {"band_gap_eV": 2.9, "gap_type": "indirect", "valence_top_at": "zone-boundary point k = (0, 1, 0.5)", "conduction_bottom_at": "zone-boundary point k = (0, 0, 0.5)", "least_direct_gap_eV": 2.99, "least_direct_gap_at": "zone-boundary point k = (0, 1, 0.5)", "band_gap_with_spin_orbit_eV": null}, "structure": {"cell": {"a": 7.12, "b": 12.319, "c": 8.322, "beta": 106.44}, "sites": [["Cs", "2a", 0, 0, 0], ["Cs", "4g", 0, 0.3255, 0], ["Ca", "4h", 0, 0.166, 0.5], ["U", "2d", 0, 0.5, 0.5], ["S", "4i", 0.2524, 0, 0.6861], ["S", "8j", 0.216, 0.3448, 0.682]], "relaxed_in": "r²SCAN+rVV10", "starting_structure": "a calculated one from the Alexandria database"}, "ground_state": {"method": "r²SCAN+rVV10", "program": "dft", "energy_above_hull_meV_per_atom": 0, "band_gap_eV": 1.49, "band_gap_with_spin_orbit_eV": 1.24, "magnetic_order": "ferromagnetic", "kind_of_order_is_decided_in_this_method": false}, "notes_on_the_results": {"notes": ["Both edges belong to the majority spin.", "HSE06 with spin–orbit coupling isn't set up here for magnets. The change that the coupling makes in r²SCAN+rVV10 would leave a gap of 2.66 eV, but what it does to this partly filled shell there needn't hold in HSE06.", "The remaining notes are on the crystal's structure and ground state.", "The magnetic order is undecided, since the lowest states are too close to rank with confidence. The spins lie 7.1 Å or more apart and hardly couple, so they would be paramagnetic at all but the lowest temperatures."]}, "run_times": {"this_property": ["HSE06 single point with band energies, 2 runs (12 atoms, 3×3×3 k-mesh, bands at 8 k-points, spin-polarised): 4.5 to 5.6 min each on 16 vCPUs (Intel Xeon).", "PBEsol+U single point, 2 runs (12 atoms, 8 k-points, spin-polarised): 18 to 22 s each on 4 vCPUs (Intel Xeon).", "PBEsol+U search for the lowest filling of the orbitals (12 atoms, 8 k-points, spin-polarised, light settings): 1.7 min on 4 vCPUs (Intel Xeon).", "Together these used 2.8 vCPU-hours."]}}